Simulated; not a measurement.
{"series": "Ions by the loss of iPr from MMe2(iPr), in the gas", "what_changes": "the central atom, M", "about": "These values are gathered from the members' own records, and the series may have further members that aren't given here. A pair of members is compared in the methods that have both. The methods disagree on it if two put it in opposite orders, each by more than any stated margin, and it's otherwise too close to tell if one is within that margin. Signs are counted likewise. A percentage is null where the mean size is within the margin. Agreement between methods doesn't show that they're right.", "quantities": [{"quantity": "the threshold at 0 K of dissociative attachment, with the electron on what is lost, in eV", "methods_and_checks": ["A threshold is the least energy that an electron has to bring for the parts at rest, with no barrier or resonance calculated, and a negative one means that the step gives out energy. Single points in PySCF, in a triple-zeta basis with diffuse functions (quadruple zeta for CCSD(T)), on ωB97X-D3(BJ) structures, with a shared spin–orbit shift and, unless the value is vertical, zero-point energy. A member may never have been made. Each ion has the lowest form that any start reached. Other isomers weren't searched for, and may lie lower. Thresholds of attachment aren't checked against measurements."], "members": [{"member": "e⁻ + BMe2(iPr) → BMe2 + iPr⁻", "ωB97M-V": 4.42, "PBE0-D3(BJ)": 4.29, "r²SCAN-D4": 4.1, "B2GP-PLYP-D3(BJ)": 4.34, "CCSD(T)": 4.34}, {"member": "e⁻ + AlMe2(iPr) → AlMe2 + iPr⁻", "ωB97M-V": 3.44, "PBE0-D3(BJ)": 3.27, "r²SCAN-D4": 3.15, "B2GP-PLYP-D3(BJ)": 3.34, "CCSD(T)": 3.33}, {"member": "e⁻ + GaMe2(iPr) → GaMe2 + iPr⁻", "ωB97M-V": 3.1, "PBE0-D3(BJ)": 3.07, "r²SCAN-D4": 2.95, "B2GP-PLYP-D3(BJ)": 3.15, "CCSD(T)": 3.15}, {"member": "e⁻ + InMe2(iPr) → InMe2 + iPr⁻", "ωB97M-V": 2.58, "PBE0-D3(BJ)": 2.53, "r²SCAN-D4": 2.37, "B2GP-PLYP-D3(BJ)": 2.6, "CCSD(T)": 2.58}, {"member": "e⁻ + SiMe2(iPr) → SiMe2 + iPr⁻", "ωB97M-V": 2.52, "PBE0-D3(BJ)": 2.85, "r²SCAN-D4": 2.83, "B2GP-PLYP-D3(BJ)": 2.72, "CCSD(T)": 2.59}, {"member": "e⁻ + GeMe2(iPr) → GeMe2 + iPr⁻", "note": "GeMe2 keeps 1 imaginary mode, of up to 65i cm⁻¹, which pushing the atoms that way didn't remove.", "ωB97M-V": 1.99, "PBE0-D3(BJ)": 2.18, "r²SCAN-D4": 2.14, "B2GP-PLYP-D3(BJ)": 2.15, "CCSD(T)": 2.06}, {"member": "e⁻ + SnMe2(iPr) → SnMe2 + iPr⁻", "ωB97M-V": 1.62, "PBE0-D3(BJ)": 1.73, "r²SCAN-D4": 1.67, "B2GP-PLYP-D3(BJ)": 1.65, "CCSD(T)": 1.61}, {"member": "e⁻ + PMe2(iPr) → PMe2 + iPr⁻", "ωB97M-V": 3.22, "PBE0-D3(BJ)": 3.15, "r²SCAN-D4": 2.97, "B2GP-PLYP-D3(BJ)": 3.18, "CCSD(T)": 3.18}, {"member": "e⁻ + AsMe2(iPr) → AsMe2 + iPr⁻", "ωB97M-V": 2.81, "PBE0-D3(BJ)": 2.83, "r²SCAN-D4": 2.68, "B2GP-PLYP-D3(BJ)": 2.85, "CCSD(T)": 2.82}, {"member": "e⁻ + SbMe2(iPr) → SbMe2 + iPr⁻", "ωB97M-V": 2.52, "PBE0-D3(BJ)": 2.55, "r²SCAN-D4": 2.4, "B2GP-PLYP-D3(BJ)": 2.56, "CCSD(T)": 2.51}], "agreement": {"margin": 0.05, "all methods": {"on_each_member's_sign": {"agree": 10, "disagree": 0}, "on_each_pair's_order": {"agree": 40, "disagree": 2, "too_close_to_tell": 3}}, "PBE0-D3(BJ) against ωB97M-V": {"on_each_member's_sign": {"agree": 10, "disagree": 0}, "on_each_pair's_order": {"agree": 41, "disagree": 1, "too_close_to_tell": 3}, "mean_difference": 0.023, "mean_absolute_difference_as_percent_of_the_mean_size": 4.0, "mean_absolute_difference_in_changes_between_members_as_percent_of_their_mean_size": 19.4}, "r²SCAN-D4 against ωB97M-V": {"on_each_member's_sign": {"agree": 10, "disagree": 0}, "on_each_pair's_order": {"agree": 40, "disagree": 2, "too_close_to_tell": 3}, "mean_difference": -0.096, "mean_absolute_difference_as_percent_of_the_mean_size": 7.0, "mean_absolute_difference_in_changes_between_members_as_percent_of_their_mean_size": 25.8}, "B2GP-PLYP-D3(BJ) against ωB97M-V": {"on_each_member's_sign": {"agree": 10, "disagree": 0}, "on_each_pair's_order": {"agree": 41, "disagree": 1, "too_close_to_tell": 3}, "mean_difference": 0.032, "mean_absolute_difference_as_percent_of_the_mean_size": 2.7, "mean_absolute_difference_in_changes_between_members_as_percent_of_their_mean_size": 12.0}, "CCSD(T) against ωB97M-V": {"on_each_member's_sign": {"agree": 10, "disagree": 0}, "on_each_pair's_order": {"agree": 42, "disagree": 0, "too_close_to_tell": 3}, "mean_difference": -0.005, "mean_absolute_difference_as_percent_of_the_mean_size": 1.6, "mean_absolute_difference_in_changes_between_members_as_percent_of_their_mean_size": 7.8}}}, {"quantity": "the threshold at 0 K of dissociative ionisation, in eV", "methods_and_checks": ["A threshold is the least energy that an electron has to bring for the parts at rest, with no barrier or resonance calculated, and a negative one means that the step gives out energy. Single points in PySCF, in a triple-zeta basis with diffuse functions (quadruple zeta for CCSD(T)), on ωB97X-D3(BJ) structures, with a shared spin–orbit shift and, unless the value is vertical, zero-point energy. A member may never have been made. Each ion has the lowest form that any start reached. Other isomers weren't searched for, and may lie lower. The check that follows covers only the members that are marked as within it. On 16 measured thresholds of dissociative ionisation (of halomethanes, three hydrides and three carbonyls), ωB97M-V is off by a mean of 0.25 eV (2.1%), which passes the limit of 3% that was set beforehand, as do its trends."], "members": [{"member": "e⁻ + BMe2(iPr) → BMe2⁺ + iPr + 2 e⁻", "ωB97M-V": 9.99, "PBE0-D3(BJ)": 9.96, "r²SCAN-D4": 9.78, "B2GP-PLYP-D3(BJ)": 9.98, "CCSD(T)": 10.18}, {"member": "e⁻ + AlMe2(iPr) → AlMe2⁺ + iPr + 2 e⁻", "ωB97M-V": 9.14, "PBE0-D3(BJ)": 9.06, "r²SCAN-D4": 8.99, "B2GP-PLYP-D3(BJ)": 9.1, "CCSD(T)": 9.28}, {"member": "e⁻ + GaMe2(iPr) → GaMe2⁺ + iPr + 2 e⁻", "ωB97M-V": 8.69, "PBE0-D3(BJ)": 8.58, "r²SCAN-D4": 8.53, "B2GP-PLYP-D3(BJ)": 8.68, "CCSD(T)": 8.87}, {"member": "e⁻ + InMe2(iPr) → InMe2⁺ + iPr + 2 e⁻", "ωB97M-V": 8.11, "PBE0-D3(BJ)": 7.94, "r²SCAN-D4": 7.85, "B2GP-PLYP-D3(BJ)": 8.04, "CCSD(T)": 8.21}, {"member": "e⁻ + SiMe2(iPr) → SiMe2⁺ + iPr + 2 e⁻", "ωB97M-V": 9.97, "PBE0-D3(BJ)": 10.01, "r²SCAN-D4": 9.89, "B2GP-PLYP-D3(BJ)": 10.01, "CCSD(T)": 10.21}, {"member": "e⁻ + GeMe2(iPr) → GeMe2⁺ + iPr + 2 e⁻", "ωB97M-V": 9.54, "PBE0-D3(BJ)": 9.51, "r²SCAN-D4": 9.44, "B2GP-PLYP-D3(BJ)": 9.6, "CCSD(T)": 9.79}, {"member": "e⁻ + SnMe2(iPr) → SnMe2⁺ + iPr + 2 e⁻", "ωB97M-V": 8.99, "PBE0-D3(BJ)": 8.88, "r²SCAN-D4": 8.8, "B2GP-PLYP-D3(BJ)": 8.97, "CCSD(T)": 9.15}, {"member": "e⁻ + PMe2(iPr) → PMe2⁺ + iPr + 2 e⁻", "ωB97M-V": 10.69, "PBE0-D3(BJ)": 10.72, "r²SCAN-D4": 10.6, "B2GP-PLYP-D3(BJ)": 10.75, "CCSD(T)": 10.9}, {"member": "e⁻ + AsMe2(iPr) → AsMe2⁺ + iPr + 2 e⁻", "ωB97M-V": 10.29, "PBE0-D3(BJ)": 10.28, "r²SCAN-D4": 10.21, "B2GP-PLYP-D3(BJ)": 10.33, "CCSD(T)": 10.45}, {"member": "e⁻ + SbMe2(iPr) → SbMe2⁺ + iPr + 2 e⁻", "ωB97M-V": 9.7, "PBE0-D3(BJ)": 9.66, "r²SCAN-D4": 9.58, "B2GP-PLYP-D3(BJ)": 9.69, "CCSD(T)": 9.77}], "agreement": {"margin": 0.05, "all methods": {"on_each_member's_sign": {"agree": 10, "disagree": 0}, "on_each_pair's_order": {"agree": 43, "disagree": 0, "too_close_to_tell": 2}}, "PBE0-D3(BJ) against ωB97M-V": {"on_each_member's_sign": {"agree": 10, "disagree": 0}, "on_each_pair's_order": {"agree": 44, "disagree": 0, "too_close_to_tell": 1}, "mean_difference": -0.051, "mean_absolute_difference_as_percent_of_the_mean_size": 0.7, "mean_absolute_difference_in_changes_between_members_as_percent_of_their_mean_size": 8.4}, "r²SCAN-D4 against ωB97M-V": {"on_each_member's_sign": {"agree": 10, "disagree": 0}, "on_each_pair's_order": {"agree": 44, "disagree": 0, "too_close_to_tell": 1}, "mean_difference": -0.144, "mean_absolute_difference_as_percent_of_the_mean_size": 1.5, "mean_absolute_difference_in_changes_between_members_as_percent_of_their_mean_size": 7.7}, "B2GP-PLYP-D3(BJ) against ωB97M-V": {"on_each_member's_sign": {"agree": 10, "disagree": 0}, "on_each_pair's_order": {"agree": 44, "disagree": 0, "too_close_to_tell": 1}, "mean_difference": 0.004, "mean_absolute_difference_as_percent_of_the_mean_size": 0.4, "mean_absolute_difference_in_changes_between_members_as_percent_of_their_mean_size": 5.5}, "CCSD(T) against ωB97M-V": {"on_each_member's_sign": {"agree": 10, "disagree": 0}, "on_each_pair's_order": {"agree": 43, "disagree": 0, "too_close_to_tell": 2}, "mean_difference": 0.17, "mean_absolute_difference_as_percent_of_the_mean_size": 1.8, "mean_absolute_difference_in_changes_between_members_as_percent_of_their_mean_size": 7.3}}}, {"quantity": "the threshold at 0 K of dissociative attachment, with the electron on what remains, in eV", "methods_and_checks": ["A threshold is the least energy that an electron has to bring for the parts at rest, with no barrier or resonance calculated, and a negative one means that the step gives out energy. Single points in PySCF, in a triple-zeta basis with diffuse functions (quadruple zeta for CCSD(T)), on ωB97X-D3(BJ) structures, with a shared spin–orbit shift and, unless the value is vertical, zero-point energy. A member may never have been made. Each ion has the lowest form that any start reached. Other isomers weren't searched for, and may lie lower. Thresholds of attachment aren't checked against measurements."], "members": [{"member": "e⁻ + BMe2(iPr) → BMe2⁻ + iPr", "ωB97M-V": 4.07, "PBE0-D3(BJ)": 3.99, "r²SCAN-D4": 3.83, "B2GP-PLYP-D3(BJ)": 4.03, "CCSD(T)": 3.95}, {"member": "e⁻ + AlMe2(iPr) → AlMe2⁻ + iPr", "ωB97M-V": 2.22, "PBE0-D3(BJ)": 2.09, "r²SCAN-D4": 2.01, "B2GP-PLYP-D3(BJ)": 2.19, "CCSD(T)": 2.12}, {"member": "e⁻ + GaMe2(iPr) → GaMe2⁻ + iPr", "ωB97M-V": 1.83, "PBE0-D3(BJ)": 1.78, "r²SCAN-D4": 1.64, "B2GP-PLYP-D3(BJ)": 1.87, "CCSD(T)": 1.87}, {"member": "e⁻ + InMe2(iPr) → InMe2⁻ + iPr", "ωB97M-V": 1.06, "PBE0-D3(BJ)": 0.97, "r²SCAN-D4": 0.78, "B2GP-PLYP-D3(BJ)": 1.02, "CCSD(T)": 1.03}, {"member": "e⁻ + SiMe2(iPr) → SiMe2⁻ + iPr", "ωB97M-V": 1.9, "PBE0-D3(BJ)": 1.89, "r²SCAN-D4": 1.75, "B2GP-PLYP-D3(BJ)": 1.96, "CCSD(T)": 1.92}, {"member": "e⁻ + GeMe2(iPr) → GeMe2⁻ + iPr", "ωB97M-V": 1.24, "PBE0-D3(BJ)": 1.2, "r²SCAN-D4": 1.03, "B2GP-PLYP-D3(BJ)": 1.3, "CCSD(T)": 1.29}, {"member": "e⁻ + SnMe2(iPr) → SnMe2⁻ + iPr", "ωB97M-V": 0.62, "PBE0-D3(BJ)": 0.54, "r²SCAN-D4": 0.36, "B2GP-PLYP-D3(BJ)": 0.6, "CCSD(T)": 0.62}, {"member": "e⁻ + PMe2(iPr) → PMe2⁻ + iPr", "ωB97M-V": 2.32, "PBE0-D3(BJ)": 2.27, "r²SCAN-D4": 2.1, "B2GP-PLYP-D3(BJ)": 2.32, "CCSD(T)": 2.33}, {"member": "e⁻ + AsMe2(iPr) → AsMe2⁻ + iPr", "ωB97M-V": 1.88, "PBE0-D3(BJ)": 1.85, "r²SCAN-D4": 1.69, "B2GP-PLYP-D3(BJ)": 1.9, "CCSD(T)": 1.89}, {"member": "e⁻ + SbMe2(iPr) → SbMe2⁻ + iPr", "ωB97M-V": 1.39, "PBE0-D3(BJ)": 1.37, "r²SCAN-D4": 1.21, "B2GP-PLYP-D3(BJ)": 1.42, "CCSD(T)": 1.38}], "agreement": {"margin": 0.05, "all methods": {"on_each_member's_sign": {"agree": 10, "disagree": 0}, "on_each_pair's_order": {"agree": 42, "disagree": 0, "too_close_to_tell": 3}}, "PBE0-D3(BJ) against ωB97M-V": {"on_each_member's_sign": {"agree": 10, "disagree": 0}, "on_each_pair's_order": {"agree": 43, "disagree": 0, "too_close_to_tell": 2}, "mean_difference": -0.058, "mean_absolute_difference_as_percent_of_the_mean_size": 3.1, "mean_absolute_difference_in_changes_between_members_as_percent_of_their_mean_size": 4.2}, "r²SCAN-D4 against ωB97M-V": {"on_each_member's_sign": {"agree": 10, "disagree": 0}, "on_each_pair's_order": {"agree": 43, "disagree": 0, "too_close_to_tell": 2}, "mean_difference": -0.213, "mean_absolute_difference_as_percent_of_the_mean_size": 11.5, "mean_absolute_difference_in_changes_between_members_as_percent_of_their_mean_size": 4.5}, "B2GP-PLYP-D3(BJ) against ωB97M-V": {"on_each_member's_sign": {"agree": 10, "disagree": 0}, "on_each_pair's_order": {"agree": 43, "disagree": 0, "too_close_to_tell": 2}, "mean_difference": 0.008, "mean_absolute_difference_as_percent_of_the_mean_size": 1.8, "mean_absolute_difference_in_changes_between_members_as_percent_of_their_mean_size": 4.6}, "CCSD(T) against ωB97M-V": {"on_each_member's_sign": {"agree": 10, "disagree": 0}, "on_each_pair's_order": {"agree": 42, "disagree": 0, "too_close_to_tell": 3}, "mean_difference": -0.013, "mean_absolute_difference_as_percent_of_the_mean_size": 2.1, "mean_absolute_difference_in_changes_between_members_as_percent_of_their_mean_size": 6.1}}}]}